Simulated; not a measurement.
{"formula": "CaSc2In3", "space_group": "P4/mmm", "property": "optical response and colour of a metal", "method": {"name": "r²SCAN", "program": "dft", "known_error": "In our tests on 21 metals, its reflectance near 633 nm missed the measured one by 4 percentage points in the median, but by 19 to 28 in copper, TiN and AuAl₂, and in an earlier test by 38 in VN."}, "notes": ["The spectrum is that of independent particles, without local fields or spin–orbit coupling. The free electrons' damping isn't calculated, but taken as 0.1 eV. The transitions between bands are smeared by 0.1 eV, and their lifetimes, which would smooth peaks and dips, are left out.", "A reflectance is a flat surface's at normal incidence, and the colour is that of its mirror reflection in daylight. They and ε are means over polarisations. The film is free-standing and has that mean ε, and the sunlight is AM1.5G. The sphere is far smaller than the wavelength, and a value for a range is a mean over photon energy.", "The lowest plasmon is taken as the first energy at which ε₁ rises through zero with an ε₂ under 2, or under 5 if that zero is sharp. The strongest peak of energy loss can lie far higher. Over 8 eV ε₁ often grazes zero, so the plasmon can be many eV wide, and another zero could have counted. Its energy hasn't been tested against measurement."], "caution": "The crystal's structure or ground state is in some doubt; see the notes after the results.", "structure": {"cell": {"a": 3.619, "c": 11.062}, "sites": [["Ca", "1a", 0, 0, 0], ["Sc", "2g", 0, 0, 0.3434], ["In", "1d", 0.5, 0.5, 0.5], ["In", "2h", 0.5, 0.5, 0.1889]], "relaxed_in": "r²SCAN", "starting_structure": "a calculated one from the Alexandria database"}, "values": {"unscreened_plasma_energy_of_free_electrons_eV": 3.34, "least_unscreened_plasma_energy_over_polarisations_eV": 2.4, "polarisation_of_plasmon_and_onset": "across c", "lowest_plasmon_eV": 12.15, "interband_onset_eV": null, "reflectance_percent": {"450 nm": 53, "550 nm": 58, "633 nm": 56, "650 nm": 55}, "permittivity_at_633_nm": {"ε1": 0.72, "ε2": 23}, "interband_ε2": {"0.5 eV": 47, "0.75 eV": 33, "1 eV": 35, "1.25 eV": 35, "1.5 eV": 26, "2 eV": 23, "3 eV": 12, "5 eV": 8.5}, "colour_CIELAB": {"L*": 80, "a*": -2, "b*": 3, "C*": 4}, "sunlight_absorbed_by_an_opaque_piece_percent": 42, "daylight_through_a_10_nm_film_percent": 22, "width_of_hyperbolic_range_eV": 0.0, "absorption_of_a_small_sphere_in_water_um2_per_um3": {"400 to 700 nm": 17, "700 to 1350 nm": 5.0}, "mean_interband_ε2_from_800_to_2500_nm": 35}, "ground_state": {"method": "r²SCAN", "program": "dft", "energy_above_hull_meV_per_atom": 42, "magnetic_order": "none"}, "notes_on_the_results": {"notes": ["The free electrons' plasma energy is 3.34 eV (3.7 across c and 2.4 along c). The plasmon is given for light polarised across c, where the crystal conducts best. That polarisation's ε₁ first rises through zero at 0.59 eV, but with an ε₂ of 21 that is too damped to count as a plasmon. The lowest zero that is sharp, or has little loss, is the plasmon at 12.15 eV.", "Up to 8 eV, the mean ε₂ of the transitions between bands has local peaks of 47 at 0.5 eV and 41 at 1.1 eV. For light polarised across c, the ε₂ of the transitions between bands is already over 1 at 0.3 eV, the lowest energy that is looked at, so no onset is given. A clear window, in which it stays under 1 just above the plasmon, is looked for only where the plasmon lies under 5 eV.", "At 633 nm, by axis, ε is 1.9 + 25i across c and −1.7 + 20i along c.", "The absorption of a small sphere of it in water has no strong, clear peak between 0.5 and 5 eV, but rises to 63 μm² per μm³ by 5 eV. The sphere's plasmon needs ε₁ near −3.5 and a small ε₂.", "From 0.59 eV to 1.16 eV, ε₁ is negative for one polarisation and positive for another, and that is the widest of several such stretches. But to count as hyperbolic it has to be larger in size than ε₂ in both, and no such range is 0.05 eV wide. Within that stretch it comes nearest at 0.84 eV, where ε is 21 + 28i across c and −20 + 43i along c.", "The remaining notes are on the crystal's structure and ground state.", "Started from a learned potential's guess instead, DFT relaxes the crystal into another form, with space group P4/mmm and 23.82 Å³ per atom, which is 13 meV per atom lower, and which the energy above the hull doesn't count."]}, "run_times": {"this_property": ["r²SCAN single point with independent-particle optics (6 atoms, 392 k-points, 94 bands, k·p interpolation between the k-points): 60 s on 4 vCPUs (AMD EPYC)."]}}